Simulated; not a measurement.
{"formula": "Cs2PbMnCl6", "space_group": "Fm-3m", "property": "refractive index and optical absorption", "method": {"name": "r²SCAN+U+rVV10 by independent particles, moved to HSE06's gap, without excitons, local fields, phonons or spin–orbit coupling", "program": "dft", "known_error": "We have no test on magnets, and in our tests on 54 other crystals with direct gaps over 1.2 eV, it missed the refractive index measured below the gap by 3% on average."}, "notes": ["In a magnet one shift for all transitions is crude, and those within an ion's own shell, which colour many such crystals, are missing. Its magnetic order, with its orbitals, has less symmetry than the given structure, and so adds to any difference between polarisations. Domains, or warmth, would average that part out. If p, d or f levels of Pb form a band edge, spin–orbit coupling mixes them, which can brighten a weak or forbidden transition, though not one that parity forbids.", "Spin–orbit coupling, which is left out, narrows the band gap by an estimated 0.49 eV, and may move the onsets by as much.", "The onsets share the error of HSE06's gap. In our tests on 44 magnetic insulators of 3d metals, HSE06 missed the measured gap, mostly an edge of absorption, by 0.7 eV on average, and was usually too wide.", "The remaining notes are on the crystal's structure and ground state.", "In our tests on five chlorides and bromides, the gap in r²SCAN with a U was up to 1.5 eV too narrow.", "With spin–orbit coupling a gap in r²SCAN+U+rVV10 is usually too narrow, so it needn't be nearer the real one than the gap without.", "r²SCAN+U+rVV10 can choose the wrong magnetic order, or give one to a crystal that really has none."], "caution": "Some of these results are doubtful; see the notes after them.", "values": {"refractive_index_at_long_wavelengths": 1.85, "electronic_permittivity": 3.42, "refractive_index_at_589_nm": 1.9, "abbe_number": 24, "onset_of_direct_absorption_at_1_per_μm_eV": 4.3, "onset_above_band_gap_eV": 0.26, "onset_of_direct_absorption_at_10_per_μm_eV": 4.72, "direct_absorption_at_589_nm_per_μm": 0, "efficiency_of_an_ideal_solar_cell_0.5_μm_thick_by_direct_absorption_percent": 0.0}, "structure": {"cell": {"a": 10.686}, "sites": [["Cs", "8c", 0.25, 0.25, 0.25], ["Pb", "4a", 0, 0, 0], ["Mn", "4b", 0.5, 0.5, 0.5], ["Cl", "24e", 0.2644, 0, 0]], "relaxed_in": "r²SCAN+U+rVV10 (U = 1.7 eV on Mn)", "starting_structure": "a calculated one from the Alexandria database"}, "ground_state": {"method": "r²SCAN+U+rVV10", "program": "dft", "energy_above_hull_meV_per_atom": 8, "magnetic_order": "antiferromagnetic"}, "notes_on_the_results": {"notes": ["Every transition is moved up by 0.55 eV, which makes the least direct gap 4.10 eV, as in HSE06. The band gap in HSE06 is 4.04 eV, and without phonons nothing is absorbed between the two.", "The transition across r²SCAN+U+rVV10's least direct gap is forbidden or nearly so: its Kane energy 2|p|²/m is under 0.01 eV. The first transition at that point whose mean Kane energy is 1 eV or more lies 0.95 eV higher.", "The polarisations' onsets lie close together: their spread, from where one reaches 1 per μm to where all do, is 0.04 eV.", "Up to 11 eV, the mean ε₂, smoothed by 0.1 eV, has peaks of 3.7 at 5.3 eV, 3.8 at 5.9 eV, 2.8 at 7.9 eV and 3.6 at 9.7 eV.", "The order of its spins splits polarisations that the given structure makes alike, so the spread of the onsets is unsure, and the birefringence may owe something to that order."]}, "run_times": {"this_property": ["HSE06 single point with band energies (20 atoms, 16 k-points, bands at 2 k-points, spin-polarised): 33 s on 16 vCPUs (AMD EPYC).", "r²SCAN+U+rVV10 single point with independent-particle optics (20 atoms, 64 k-points, 206 bands, k·p interpolation between the k-points, spin-polarised): 31 s on 16 vCPUs (AMD EPYC).", "r²SCAN+U+rVV10 single point with independent-particle optics (20 atoms, 64 k-points, 1 k-point for the optics, 61 empty bands, spin-polarised): 22 s on 16 vCPUs (AMD EPYC).", "Together these used 23 vCPU-minutes."]}}